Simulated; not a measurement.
{"formula": "Ba3WO6", "space_group": "R-3", "property": "band gap", "method": {"name": "HSE06, without phonons or spin–orbit coupling, but for the values that name the coupling", "program": "dft"}, "notes": ["HSE06's band edges were sought on its k-mesh, at points where the ground state's bands lie at or near their edges, and where its own levels pointed to a narrower gap. So a place that symmetry doesn't fix is usually taken from those bands, and is only rough.", "The change that spin–orbit coupling makes to the gap is from HSE06 made self-consistent with it.", "Coordinates of k are in the reciprocal axes of the conventional cell."], "values": {"band_gap_eV": 4.46, "gap_type": "indirect, but nearly direct", "valence_top_at": "near k = (0.08, 0.17, 1.07)", "conduction_bottom_at": "zone-boundary point k = (0.5, 0.5, 0)", "least_direct_gap_eV": 4.48, "least_direct_gap_at": "zone-boundary point k = (0.5, 0.5, 0)", "band_gap_with_spin_orbit_eV": 4.43, "least_direct_gap_with_spin_orbit_eV": 4.44}, "structure": {"cell": {"a": 10.314, "c": 12.033}, "sites": [["Ba", "18f", 0.0392, 0.269, 0.2076], ["W", "3a", 0, 0, 0], ["W", "3b", 0, 0, 0.5], ["O", "18f", 0.0245, 0.1633, 0.9059], ["O", "18f", 0.0229, 0.1674, 0.4105]], "relaxed_in": "r²SCAN", "starting_structure": "a calculated one from the Alexandria database"}, "ground_state": {"method": "r²SCAN", "program": "dft", "energy_above_hull_meV_per_atom": 66, "band_gap_eV": 3.44, "band_gap_with_spin_orbit_eV": 3.4, "magnetic_order": "none"}, "notes_on_the_results": {"notes": ["At their nearest, the two edges' k-points lie 0.21 Å⁻¹ apart.", "The remaining notes are on the crystal's structure and ground state.", "The crystal lies 66 meV per atom above another structure of this formula, one built by analogy with a form of Sr₃WO₆, in space group P1."], "on_the_method": {"known_error": "In our tests on 35 oxides of early transition metals to which it gave over 4 eV, HSE06's gap was always wider than the measured one, mostly an edge of absorption, by 1.0 eV on average."}}, "run_times": {"this_property": ["HSE06 single point with band energies, 2 runs (20 atoms, 3×3×3 k-mesh): 27 s (bands at 2 k-points) and 35 s (bands at 4 k-points) on 16 vCPUs (AMD EPYC).", "HSE06+SOC single point with band energies (20 atoms, 3×3×3 k-mesh, bands at 2 k-points): 2.6 min on 32 vCPUs (AMD EPYC).", "Together these used 99 vCPU-minutes."]}}